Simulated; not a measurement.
{"material": "amorphous Zr₅₃La₂₃Hf₁₂Ti₁₂ oxide", "nominal_atomic_percent": {"Hf": 4.16, "La": 7.97, "O": 65.34, "Ti": 4.16, "Zr": 18.37}, "how_its_cells_were_made": "The learned potential PET-MAD-S 1.6 cooled 6 melts of about 99 atoms (starting temperature 3600 to 4500 K) at 79 to 99 K/ps, with its pressure corrected to DFT's, to 45% of their starting temperature, and then to 300 K in a few ps. VASP, in r²SCAN+rVV10 without spin, then relaxed each glass's atoms and volume at 0 K. Springs kept the hot anions from pairing. So fast a quench leaves more disorder than a real glass has, and the composition may really crystallise or unmix.", "cell": "Number 1 of 6. One cell's values scatter about the glass's.", "atoms_in_the_cell": {"Hf": 4, "La": 8, "O": 64, "Ti": 4, "Zr": 18}, "structure": {"method": "A learned potential's quench, last relaxed in r²SCAN+rVV10 by our DFT code.", "cubic_cell_side_angstrom": 10.819, "positions_angstrom": {"Hf": [[4.49, 4.62, 4.62], [7.63, 8.56, 10.19], [2.48, 5.61, 7.75], [5.3, 8.3, 3.72]], "La": [[9.89, 10.14, 7.94], [8.4, 2.64, 10.67], [9.62, 6.74, 2.23], [4.31, 7.6, 10.65], [10.63, 0.26, 4.56], [5.93, 0.2, 1.56], [6.09, 0.34, 8.65], [0.41, 4.18, 4.79]], "O": [[0.22, 8.49, 1.38], [9.67, 2.46, 1.99], [3.87, 4.64, 6.57], [9.83, 9.25, 10.1], [1.75, 3.0, 6.54], [9.08, 5.11, 4.0], [6.5, 9.95, 3.77], [2.95, 1.43, 0.67], [0.74, 7.53, 3.87], [6.51, 4.7, 3.82], [6.9, 1.88, 2.97], [5.68, 6.98, 1.98], [0.54, 4.83, 8.58], [2.81, 7.45, 6.87], [0.64, 4.75, 2.05], [4.33, 2.65, 5.0], [10.58, 7.55, 8.15], [6.59, 5.86, 6.98], [5.13, 4.69, 10.73], [2.37, 9.12, 0.31], [2.77, 0.7, 6.1], [4.47, 6.31, 8.51], [4.01, 8.92, 2.39], [8.2, 1.67, 8.24], [2.49, 3.86, 0.74], [10.39, 6.35, 10.69], [4.31, 4.29, 2.54], [7.95, 0.3, 5.63], [0.0, 3.17, 10.43], [9.72, 3.74, 7.03], [2.58, 5.11, 4.14], [4.65, 9.11, 8.04], [5.88, 9.44, 10.61], [2.63, 6.68, 1.62], [1.84, 10.36, 3.48], [3.56, 1.09, 8.91], [4.2, 8.95, 5.34], [5.27, 3.21, 8.47], [7.87, 4.4, 1.49], [5.29, 1.03, 6.65], [0.42, 0.4, 0.9], [0.64, 1.01, 9.08], [5.83, 1.88, 10.75], [6.71, 6.85, 9.91], [5.18, 6.57, 4.86], [4.62, 0.66, 3.44], [9.62, 2.42, 4.64], [10.38, 1.29, 6.75], [8.16, 4.68, 9.1], [6.82, 8.3, 5.97], [8.38, 8.48, 1.23], [8.24, 0.28, 0.46], [7.78, 7.6, 3.79], [9.57, 9.02, 5.61], [1.73, 9.43, 8.73], [2.66, 3.62, 8.88], [0.97, 5.77, 6.36], [7.26, 2.86, 5.49], [2.12, 6.5, 9.69], [7.71, 9.5, 8.46], [9.24, 6.45, 6.2], [9.27, 10.13, 3.03], [1.06, 9.49, 6.17], [1.48, 2.34, 3.38]], "Ti": [[7.91, 9.27, 4.9], [2.53, 5.05, 2.31], [9.56, 10.05, 1.23], [8.68, 2.2, 6.53]], "Zr": [[0.53, 2.72, 8.06], [2.94, 1.14, 4.16], [7.52, 6.13, 5.11], [2.91, 9.65, 6.97], [1.96, 8.64, 2.45], [0.76, 2.32, 1.44], [8.25, 3.28, 3.38], [6.0, 5.1, 1.72], [6.15, 5.07, 8.81], [5.02, 7.51, 6.85], [3.78, 2.5, 7.12], [0.36, 7.64, 5.87], [6.18, 1.16, 4.83], [0.68, 8.07, 10.08], [2.07, 0.16, 10.17], [9.6, 5.67, 8.0], [4.03, 2.84, 10.33], [1.01, 4.95, 10.59]]}}, "density": {"method": "The volume that VASP's r²SCAN+rVV10 gave after the learned potential's quench.", "known_error": "It was 4% from the measured density (root mean square) in 45 oxide glasses and dense films.", "g_per_cm3": 6.14}, "thermal_conductivity": {"method": "Calculated by the harmonic theory of Allen and Feldman, in r²SCAN+rVV10 without spin, by our plane-wave PAW DFT code. That relaxed the cell's atoms again at its volume, to 0.003 eV/Å, and found its force constants by perturbation theory, at 500 eV and Γ. They were interpolated to 4×4×4 wavevectors, with the long-ranged forces of the Born charges. A mode's diffusivity sums its couplings to the others by the heat flux, and we gave that sum's delta function a Gaussian's standard deviation of 1.1 meV, which is four spacings of the lower half of the modes. The modes have Bose–Einstein statistics, and the structure is frozen at every temperature. Anharmonicity, the long free paths of sound waves, any electrons' heat and a film's interfaces are left out.", "known_error": "It usually reads low, and it failed its check on films. For about 55 bulk oxide glasses at room temperature, it gave a median 0.8 of the measured value, and 0.65 to 1.1 for eight in ten. About a quarter of those were measured as diffusivities, which we multiplied by our own heat capacities. For 19 oxide and nitride films the median was 0.8 too, but that range was 0.5 to 1.6, and it predicted the changes between one laboratory's films no better than assuming none. In–Zn and In–Ga–Zn oxides read 0.45 to 0.75, and no oxide of Hf or Zr could be checked. Other temperatures are nearly unchecked, and the cold values can be much lower still, as Si₃N₄'s was at 100 K.", "cautions": ["Some of these results are doubtful; see the notes after them."], "at_300_k_w_per_m_k": 0.928, "along_x_y_and_z_at_300_k_w_per_m_k": [0.873, 0.936, 0.976], "by_temperature_w_per_m_k": {"100 K": 0.457, "150 K": 0.64, "200 K": 0.772, "250 K": 0.864, "300 K": 0.928, "400 K": 1.01, "500 K": 1.05, "600 K": 1.08}, "notes_on_the_results": {"cautions": ["In this cell, some interpolated modes away from Γ are imaginary, and are left out."]}}, "dielectric_response": {"method": "Perturbation theory in r²SCAN+rVV10 by our DFT code, on a shifted 2×2×2 mesh, with the ions' part from the harmonic modes at Γ. One soft mode can dominate that part in a cell.", "known_error": "These weren't themselves checked against measurements. In 356 oxide cells both constants were a median 2% above those of a method in VASP, whose static constant erred by about 25% against measured oxides. That one was 1.6 to 1.8 times too high for five of nine films with much La or Zr, and only 0.4 to 0.6 of the four highest measured constants, those of Nb₂O₅, SrTa₂O₆, LaLuO₃ and a bismuth borate.", "electronic_dielectric_constant": 4.7, "static_dielectric_constant": 36.1, "mean_born_charges_e": {"Hf": 4.9, "La": 4.4, "O": -2.59, "Ti": 4.82, "Zr": 5.1}}, "run_times": ["r²SCAN+rVV10 relaxation, perturbation theory with a field and Allen–Feldman sums in our DFT code (98 atoms): 602 s on 16 vCPUs (AMD EPYC)."]}